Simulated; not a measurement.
{"formula": "InSiTe3", "space_group": "P-31m", "property": "band gap's change with temperature", "method": {"name": "the non-adiabatic theory of Allen, Heine and Cardona, with r²SCAN's electrons and harmonic phonons from displaced atoms in a supercell", "program": "VASP 6.6.1, with our DFT code for the Born charges and the electronic permittivity; UPET 0.3.1 for the learned potentials; phonopy 4.13.0 to test the phonons; and our own scripts for the force constants, the longest polar waves and Fröhlich's estimate", "known_error": "In our tests on tetrahedral group IV, III–V and II–VI semiconductors, 12 slopes near 300 K were typically 12% off measurement, mostly too gentle, and 15 zero-point shifts 40% off (most against the values in Miglio et al., arXiv:2011.12765), mostly too large in size, but other crystals may err far more: in LiH the method missed nearly all of the gap's measured fall from 0 to 300 K."}, "notes": ["Each shift, and each change of the cell, is from the static crystal, whose atoms are at rest. A band edge's shift is positive upward in energy. The edges' wave vectors are the ground state's, and a real or warm crystal may order its valleys otherwise. Excitons, spin–orbit coupling and the phonons' anharmonicity are left out.", "Any expansion would have been doubtful here, as the learned potential that gives it has no dispersion, which layers, chains and molecules need.", "The phonons were calculated in one supercell, of 120 atoms and with one wave vector for its electrons, and interpolated to a mesh of 12×12×12, with a correction for longer polar waves.", "With Te, spin–orbit coupling can change an edge and its shift.", "The vibrations are calculated without rVV10, in the cell that was relaxed with it.", "In our tests on layered HfS₂ and MoSe₂, the gap's fall from 0 to 300 K at a fixed lattice was a fifth and a half of the measured one (PMC9502516 and PMC8978178), and the expansion made both misses larger.", "Fröhlich's binding, αħω, is what the field of the polar phonons alone would give a carrier at its band edge, and is only for comparison. Its mass is the square of the mean of √m over directions and over the edge's bands, a polar phonon's energy from the edge.", "A band edge's k is in the reciprocal vectors of the cell that is given.", "The remaining notes are on the crystal's structure and ground state.", "Without spin–orbit coupling, a narrow gap in r²SCAN+rVV10 of a compound of Sb, Te, Hg or Tl can be too wide as well as too narrow.", "With spin–orbit coupling a gap in r²SCAN+rVV10 is usually too narrow, so it needn't be nearer the real one than the gap without."], "caution": "Some of these results are doubtful; see the notes after them.", "structure": {"cell": {"a": 7.076, "c": 7.212}, "sites": [["In", "2c", "1/3", "2/3", 0], ["Si", "2e", 0, 0, 0.1602], ["Te", "6k", 0.3389, 0, 0.2627]], "relaxed_in": "r²SCAN+rVV10", "starting_structure": "a calculated one from the Materials Project"}, "values": {"slope_at_300_K_meV_per_K": null, "zero_point_shift_meV": null, "shift_at_300_K_meV": null, "change_from_0_to_300_K_meV": null, "band_gap_at_300_K_in_r²SCAN+rVV10_eV": null, "by_vibrations_at_a_fixed_lattice": {"slope_at_300_K_meV_per_K": -0.19, "zero_point_shift_meV": -33, "shift_at_300_K_meV": -78}, "valence_edge_at_a_fixed_lattice": {"at": "a point near k = (0.33, 0.33, 0.03)", "slope_at_300_K_meV_per_K": 0.11, "zero_point_shift_meV": 17, "shift_at_300_K_meV": 42}, "conduction_edge_at_a_fixed_lattice": {"at": "a point near k = (0.63, −0.25, 0.33)", "slope_at_300_K_meV_per_K": -0.08, "zero_point_shift_meV": -17, "shift_at_300_K_meV": -35}, "frohlich_coupling": {"hole": 0.58, "electron": 0.48}, "frohlich_binding_meV": {"hole": 10, "electron": 8}, "frohlich_mass_m_e": {"hole": 0.43, "electron": 0.28}, "mean_electronic_permittivity": 11.0, "mean_static_permittivity": 17.3, "mean_polar_phonon_meV": 17, "mean_phonon_meV": 18, "rms_displacement_along_one_axis_pm": {"Si": {"0 K": 5.1, "300 K": 11.5}, "In": {"0 K": 4.6, "300 K": 13.7}, "Te": {"0 K": 4.2, "300 K": 12.1}}}, "ground_state": {"method": "r²SCAN+rVV10", "program": "our DFT code", "energy_above_hull_meV_per_atom": 0, "band_gap_eV": 0.65, "band_gap_with_spin_orbit_eV": 0.55, "magnetic_order": "none"}, "notes_on_the_results": {"notes": ["The thermal expansion is left out, since in the learned potential PET-OMAD, which relaxes the structure in place of DFT, some modes change so steeply with strain that the approximation fails by 300 K, as it does near a soft mode or in a very anharmonic crystal.", "Taken at face value it gives a mean linear coefficient of 26.7 × 10⁻⁶/K.", "Without the expansion there are no totals, and the values at a fixed lattice aren't those of a real crystal.", "Halving that mesh moves the shifts at 0 and 300 K by 14 and 10 meV, and the slope by 0.02 meV/K.", "The valence edge's shift was taken 0.02 Å⁻¹ from it, at the nearest point that the sums' meshes hold, which makes it less sure.", "The conduction edge's shift was taken 0.07 Å⁻¹ from it, at the nearest point that the sums' meshes hold, which makes it less sure.", "In a first supercell, of 60 atoms, a phonon branch came out imaginary or nearly so between the calculated wave vectors, so the run was repeated in one of 120 atoms, whose result this is.", "In the first supercell the gap's shifts at a fixed lattice, at 0 and 300 K, were −34 and −118 meV, with a slope of −0.328 meV/K, and may be far off.", "In VASP's runs for the vibrations, the gap between the wave vectors of the ground state's edges is 0.66 eV before any shift.", "The modes that slide and bend the layers are therefore rough, and so is the slope, which they feed."]}, "run_times": {"this_property": ["Our DFT code, r²SCAN single point (10 atoms, 81 k-points): 7 s on 4 vCPUs (AMD EPYC).", "Our DFT code, r²SCAN DFPT permittivity and Born charges with their ground state (10 atoms, 81 k-points, 192-point k-mesh for the density and further k-points of its own for the field's response): 61 s on 16 vCPUs (AMD EPYC).", "The learned potential PET-OMAD, relaxation, and quasi-harmonic phonons in supercells (10-atom unit cell): 70 s on 4 vCPUs (AMD EPYC).", "Our DFT code, r²SCAN+rVV10 single point with band energies, 8 runs (10 atoms, 81 k-points): from 8 s (bands at 1 k-point) to 10 s (bands at 3 k-points) on 4 vCPUs (AMD EPYC), summing to 67 s."]}}